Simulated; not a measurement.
{"formula": "ZnMoO4·H2O", "space_group": "C2/c", "property": "electric field gradients and quadrupole couplings", "method": {"name": "r²SCAN", "program": "dft", "known_error": "In our tests on 74 crystals, 83 quadrupole couplings of various elements lay typically 10% from the measured ones, and within 25% four times in five, though small ones can be far off."}, "notes": ["The gradients are for atoms at rest. Vzz is the tensor's principal value of largest size. A coupling is the size of eQVzz/h, for the isotope's tabulated quadrupole moment Q (Stone, IAEA, INDC(NDS)-0833, 2021). A site's number counts its element's sites in the structure's order.", "Our tests had no ²H. Where water or a CH₃, NH₃ or NH₄ group turns, a measured coupling is an average, and can be far smaller.", "The remaining notes are on the crystal's structure and ground state.", "In a wide-gap oxide of Ti, V, Nb, Ta, Mo or W, the gap in r²SCAN is typically 0 to 15% below the measured edge of absorption, by our tests."], "caution": "Some of these results are doubtful; see the notes after them.", "values": {"sites": {"Zn": {"Vzz_1e21_V_per_m2": 6.59, "asymmetry": 0.24, "Vzz_axis": "at 90° to its shortest bond (to O)", "isotope": "67Zn", "quadrupole_coupling_size_MHz": 19.4, "highest_NQR_line_MHz": 5.77}, "Mo": {"Vzz_1e21_V_per_m2": -2.45, "asymmetry": 0.94, "isotope": "95Mo", "quadrupole_coupling_size_MHz": 1.3, "highest_NQR_line_MHz": 0.348}, "O1": {"Vzz_1e21_V_per_m2": -11.5, "asymmetry": 0.89, "isotope": "17O", "quadrupole_coupling_size_MHz": 7.11, "highest_NQR_line_MHz": 1.92}, "O2": {"Vzz_1e21_V_per_m2": -3.1, "asymmetry": 0.89, "isotope": "17O", "quadrupole_coupling_size_MHz": 1.92, "highest_NQR_line_MHz": 0.517}, "O3": {"Vzz_1e21_V_per_m2": 3.79, "asymmetry": 0.28, "isotope": "17O", "quadrupole_coupling_size_MHz": 2.35, "highest_NQR_line_MHz": 0.694}, "H": {"Vzz_1e21_V_per_m2": 3.39, "asymmetry": 0.1, "isotope": "2H", "quadrupole_coupling_size_MHz": 0.234, "highest_NQR_line_MHz": 0.182}}}, "structure": {"cell": {"a": 7.157, "b": 8.544, "c": 8.022, "beta": 118.54}, "sites": [["Zn", "4a", 0, 0, 0], ["Mo", "4e", 0, 0.3195, 0.25], ["O", "4e", 0, 0.8725, 0.25], ["O", "8f", 0.1212, 0.2034, 0.1449], ["O", "8f", 0.2014, 0.4356, 0.4254], ["H", "8f", 0.1243, 0.1973, 0.8036]], "relaxed_in": "r²SCAN", "starting_structure": "a calculated one from the Open Quantum Materials Database"}, "ground_state": {"method": "r²SCAN", "program": "dft", "energy_above_hull_meV_per_atom": 9, "magnetic_order": "none"}, "notes_on_the_results": {"notes": ["Where the asymmetry is near 1, Vzz's sign and axis say little."]}, "run_times": {"this_property": ["r²SCAN single point with electric field gradients (18 atoms, 175 k-points): 12 s on 16 vCPUs (Intel Xeon)."]}}